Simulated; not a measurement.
{"formula": "Mn2FeSbO6", "space_group": "P2_1/c", "property": "effective masses", "method": {"name": "r²SCAN+U without spin–orbit coupling or phonons, as the bare bands' conductivity masses, averaged over each edge's carriers at 300 K", "program": "The DFT code and BoltzTraP2 26.3.1"}, "notes": ["A carrier's mass is the harmonic mean over directions.", "The distance to the next band is the least at one k-point, among the states within 0.1 eV of the edge.", "The masses are averaged over magnetic domains.", "The moments are held in their order, which a real crystal may have lost at 300 K. Another order, even of nearly the same energy, can halve or double a heavy mass.", "These masses can depend strongly on the U, and with the same U two codes differed by a quarter in one of our tests. Real carriers in such a crystal may hop as small polarons, which are left out.", "The remaining notes are on the crystal's structure and ground state.", "A real form can lie above another if it is made at high pressure or temperature. DFT can also misrank two forms, as r²SCAN puts rutile above anatase, and hcp Co above bcc.", "In our tests on oxides, the gap in r²SCAN with a U missed measured ones by 0.5 eV on average, and was about as often too wide as too narrow.", "r²SCAN+U can choose the wrong magnetic order, or give one to a crystal that really has none."], "caution": "Some of these results are doubtful; see the notes after them.", "structure": {"cell": {"a": 5.24, "b": 5.396, "c": 9.255, "beta": 124.11}, "sites": [["Mn", "4e", 0.2337, 0.0492, 0.7464], ["Fe", "2a", 0, 0, 0], ["Sb", "2d", 0.5, 0, 0.5], ["O", "4e", 0.1279, 0.19, 0.4397], ["O", "4e", 0.2478, 0.6946, 0.4322], ["O", "4e", 0.3766, 0.0581, 0.2552]], "relaxed_in": "r²SCAN+U (U = 1.7 eV on Mn and 2.5 eV on Fe)", "starting_structure": "a calculated one from the Materials Project"}, "values": {"electron_mass_mₑ": 2.8, "electron_masses_by_direction_mₑ": {"at 9° from the normal to the ab plane": 1.8, "along b": 3.8, "at 9° from a": 3.9}, "electron_density_of_states_mass_mₑ": 2.8, "effective_density_of_conduction_states_at_300_K_per_cm3": 1.1e+20, "distance_to_the_next_conduction_band_of_its_spin_eV": 0.06, "hole_mass_mₑ": 11, "hole_masses_by_direction_mₑ": {"at 13° from a": 7.2, "at 13° from the normal to the ab plane": 15, "along b": 16}, "hole_density_of_states_mass_mₑ": 7.4, "effective_density_of_valence_states_at_300_K_per_cm3": 5e+20, "distance_to_the_next_valence_band_of_its_spin_eV": 0.0}, "ground_state": {"method": "r²SCAN+U", "program": "dft", "energy_above_hull_meV_per_atom": 40, "magnetic_order": "antiferromagnetic"}, "notes_on_the_results": {"notes": ["The magnetic cell is twice as large as the crystal's primitive cell. That folds the bands, so the next band can be the same one, brought from another wavevector.", "The remaining notes are on the crystal's structure and ground state.", "The crystal lies 40 meV per atom above another structure of this formula, one from the Materials Project in space group R3.", "In rougher runs, whose k-points may differ, another magnetic order has nearly the lowest one's energy, and a gap in r²SCAN+U that is about 0.3 eV narrower."], "on_the_method": {"known_error": "We have no test on magnets or on bands as narrow as its holes', whose masses depend strongly on the functional and the U, and whose real carriers often hop as small polarons."}}, "run_times": {"this_property": ["r²SCAN+U single point with band energies, 8 runs (40 atoms, 96 k-points, spin-polarised): from 1.9 min (bands at 68 k-points) to 4.7 min (bands at 160 k-points) on 16 vCPUs (AMD EPYC), summing to 22 min.", "BoltzTraP2, band interpolation and Boltzmann transport (40 atoms, 26 bands, 459 irreducible k-points): 15 s on 4 vCPUs (AMD EPYC).", "Together these used 6.0 vCPU-hours."]}}